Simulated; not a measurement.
{"formula": "Au2O3", "space_group": "Fdd2", "property": "point defect", "of": {"defect": "C on O's site", "site": ["O", "16b", 0.0188, 0.3321, 0.1348]}, "method": {"name": "HSE06 supercell at one k-point, with the atoms held where r²SCAN left them after a search in PBEsol, and corrected for its size", "program": "VASP 6.6.1, with our DFT code for the band gap and the permittivities, and pydefect 0.10.1 for the correction", "known_error": "Only two deep acceptors' levels were checked, which were 0.06 and 0.13 eV deeper than measured."}, "notes": ["Charges from 0 to −2 were calculated, in a supercell of 80 atoms whose images lie 10.5 Å apart. There, at one mean-value k-point, away from Γ, VASP relaxed eleven defect structures with PBEsol, and then, with r²SCAN, the best at each charge that the defect held. A relaxation stops, often at its first step in the second functional, once it is predicted to gain under 4 meV more in the first or 8 meV in the second, and that gain is counted. One that runs out of steps may have up to 50 meV left. The size correction (after Kumagai and Oba) uses a static permittivity of 6.1 to 11.2 by axis. Of two sites it is on the one that is lowest at a charge of −2, by 0.95 eV in PBEsol. Its other charges were started only there, and on another site its levels may differ.", "Only the nearest neighbours are listed, so longer bonds may be left out.", "The remaining notes are on the crystal's structure and ground state.", "In our tests on compounds of Rh, Ir, Pd, Pt or Au with oxygen or a halogen, the gap in r²SCAN was typically 30 to 50% narrower than HSE06's, which may itself be too wide."], "caution": "Some of these results are doubtful; see the notes after them.", "values": {"host_band_gap_eV": 2.52, "stable_charges": [0, -1], "further_charges_may_be_stable": true, "transition_levels": [{"charges": "0/-1", "above_valence_band_eV": 2.09, "below_conduction_band_eV": 0.43}]}, "structure": {"cell": {"a": 10.539, "b": 12.871, "c": 3.907}, "sites": [["Au", "16b", 0.1168, 0.2045, 0], ["O", "8a", 0, 0, 0.0648], ["O", "16b", 0.0188, 0.3321, 0.1348]], "relaxed_in": "r²SCAN", "starting_structure": "a measured one from the Crystallography Open Database"}, "ground_state": {"method": "r²SCAN", "program": "our DFT code", "energy_above_hull_meV_per_atom": 0, "magnetic_order": "none"}, "notes_on_the_results": {"notes": ["VASP then ran HSE06 on two of the defect's structures and on the perfect cell, with the atoms held. Those are the states that were stable in r²SCAN or might become so, and the hybrid hasn't tested any other charge. The valence-band top is the perfect cell's highest level, moved by r²SCAN's step from its k-point to the true top, and the gap of 2.5 eV is HSE06's by our DFT code. These values leave out spin–orbit coupling, which narrows the ground state's gap by 0.02 eV.", "As the Fermi level rises through the gap, the defect's charge goes from 0 to −1. (0/−1) lies 2.09 eV above the valence-band top and 0.43 eV below the conduction-band bottom. No positive state was found to be stable in the gap.", "Counting from the valence-band top, the study from r²SCAN's energies, in the same gap, has (0/−1) at 2.07 eV.", "At a charge of −1, with one unpaired electron and 57% of the atoms' spin on one C, it has 3 Au at 1.97 to 2.00 Å, where O had 3 Au at 2.01 to 2.07 Å. At a charge of 0, it has 3 Au at 1.95 to 1.98 Å, where O had 3 Au at 2.01 to 2.07 Å, and lies 0.3 Å off the site.", "No run was made at a positive charge, since the search stops where PBEsol shows no level of the defect's own for more holes, so such a state isn't ruled out.", "HSE06 often makes so wide a gap too narrow, by a few tenths of an eV or, in the widest, by over 2 eV, so levels may lie further from one edge or both than is given, and one just inside the true gap may be missed."]}, "run_times": {"this_property": ["Our DFT code, r²SCAN single point (10 atoms, 81 k-points): 7 s on 4 vCPUs (AMD EPYC).", "Our DFT code, HSE06 single point with band energies (10 atoms, 162 k-points, bands at 3 k-points): 98 s on 16 vCPUs (AMD EPYC).", "Our DFT code, r²SCAN single point with band energies (10 atoms, 192 k-points, bands at 4 k-points): 13 s on 4 vCPUs (AMD EPYC).", "Our DFT code, r²SCAN DFPT Γ-point phonons, permittivity and Born charges with their ground state (10 atoms, 160 k-points, further k-points of its own for the field's response): 37 s on 16 vCPUs (AMD EPYC).", "pydefect, finite-size charge corrections, 8 runs: 2 to 3 s each on 4 vCPUs (AMD EPYC), summing to 18 s.", "Its runs, timed or not, include those on the perfect crystal, and the semilocal search for the defect's structures."]}}